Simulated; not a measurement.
{"formula": "Cs2TiF5", "space_group": "Pmmm", "property": "magnetic ground state among collinear orders", "method": {"name": "r²SCAN+U (U = 1.4 eV on Ti)", "program": "dft", "known_error": "On oxides and halides with a U in our tests, it told rightly whether a magnet has a net moment or is an antiferromagnet in 158 of 184, missed measured ordered moments by 0.3 μB on average, and gave an order to 10 of 11 that really have none. Its competing phases and elements may have used any of our builds. Put on one zero, their energies agreed within 0.13 meV per atom in nine of ten, but about one magnetic run in fifty ended in another state."}, "notes": ["The moments are spins alone, and a site's is that within a sphere whose radius is about 0.4 of its atom's shortest bond.", "In our tests on five chlorides and bromides, the gap in r²SCAN with a U was up to 1.5 eV too narrow. We have tested no fluoride, whose gap may be several eV too narrow.", "A U can give moments to a compound with one d electron that really has none, as it does the metal SrVO₃, and VO₂, whose ions really pair.", "With a U, an order of the d orbitals can distort a crystal far more than it really does."], "caution": "Some of these results are doubtful; see the notes after them.", "values": {"magnetic_order": "antiferromagnetic", "kind_of_order_is_decided_in_this_method": true, "net_moment_μB_per_formula_unit": 0.0, "site_moments_μB": {"Ti": [0.71, -0.71]}, "list_of_orders": [{"order": "the ground state's order (spins opposed in all of the Ti–Ti pairs at 4.10 Å, none at 6.53 Å and all at 6.69 Å)", "energy_meV_per_magnetic_atom": -7.9}, {"order": "spins opposed in all of the Ti–Ti pairs at 4.10 Å, all at 6.53 Å and none at 6.69 Å", "energy_meV_per_magnetic_atom": -7.9}, {"order": "spins opposed in all of the Ti–Ti pairs at 4.10 Å, none at 6.53 Å and none at 6.69 Å", "energy_meV_per_magnetic_atom": -7.9}, {"order": "spins opposed in all of the Ti–Ti pairs at 4.10 Å, all at 6.53 Å and all at 6.69 Å", "energy_meV_per_magnetic_atom": -7.9}, {"order": "parallel spins", "energy_meV_per_magnetic_atom": 0}]}, "structure": {"cell": {"a": 4.1, "b": 6.528, "c": 6.689}, "sites": [["Cs", "1a", 0, 0, 0], ["Cs", "1g", 0, 0.5, 0.5], ["Ti", "1d", 0.5, 0, 0.5], ["F", "1c", 0, 0, 0.5], ["F", "4v", 0.5, 0.2069, 0.289]], "relaxed_in": "r²SCAN+U (U = 1.4 eV on Ti)", "starting_structure": "a calculated one, made by putting other elements into a structure from the Materials Project or the Crystallography Open Database and relaxing it with the learned potential PET-OMat"}, "ground_state": {"method": "r²SCAN+U", "program": "dft", "energy_above_hull_meV_per_atom": 0}, "notes_on_the_results": {"notes": ["By their coarse meshes of k-points, the list's energies can be several meV off.", "The crystal's relaxation began in space group P4/mmm with 8 atoms in the primitive cell, and didn't keep that symmetry.", "Spins are opposed in all of the Ti–Ti pairs at 4.10 Å. The spins form alternating (101) layers, 3.5 Å apart. The pairs that F bridges at over 140° are Ti–F–Ti at 4.10 Å (180°), all opposed.", "This is the lowest state found from nine collinear starts. The list's distances and energies, per Ti, are from rougher runs with fewer k-points, on the structure relaxed from parallel spins. With the full k-points, and relaxed only where that promised a gain, this state lies 7.8 meV per Ti below parallel spins. Relaxing this order promised next to no gain, so its structure is the one to which the parallel start relaxed. The list leaves out further states, from 0.0 up.", "The electrons with a U may settle in several states, and this is the lowest that a search found in this cell. The orbitals with a U have less symmetry than the starting structure, and the atoms were free to follow. A run that starts from free atoms' orbitals, with high parallel spins, ends instead in a metal. That lies 39 meV per atom above the lowest state that a search of the orbitals finds, with both on a starting guess that a learned potential had relaxed and DFT hadn't."]}}